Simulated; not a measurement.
{"formula": "Ti3V2Al3", "space_group": "Immm", "property": "plasma frequency and Fermi velocity", "method": {"name": "r²SCAN", "program": "The DFT code and BoltzTraP2 26.3.1", "known_error": "In our tests on 28 metals, its plasma frequencies missed the measured ones by 13% in the median and were mostly too high, most of all in the magnets Fe and FeSn, at 1.7 and 2.6 times the measured."}, "notes": ["BoltzTraP2 interpolated the bands from 406 irreducible k-points. The sums over the Fermi surface are at 300 K, without spin–orbit coupling. The plasma frequency is Drude's, unscreened. All electrons are taken to have one mean free path λ, which isn't calculated. Correlations that make electrons heavier are left out.", "These are the figures of the magnetic order that is given, and can change much with that order.", "The remaining notes are on the crystal's structure and ground state.", "r²SCAN can give a metal moments that are too large, or that the real one lacks, and can choose the wrong order."], "values": {"plasma_frequency_eV": 1.93, "rms_fermi_velocity_1e5_m_per_s": 1.91, "resistivity_times_mean_free_path_1e-16_ohm_m2": 31.2, "lowest_plasma_frequency_eV": 1.12, "highest_plasma_frequency_eV": 2.46, "resistivity_times_mean_free_path_along_best_axis_1e-16_ohm_m2": 19.8, "resistivity_times_mean_free_path_along_worst_axis_1e-16_ohm_m2": 75.5}, "structure": {"cell": {"a": 3.23, "b": 4.379, "c": 17.62}, "sites": [["Ti", "2a", 0, 0, 0], ["Ti", "4j", 0.5, 0, 0.3736], ["V", "4i", 0, 0, 0.2567], ["Al", "2c", 0.5, 0.5, 0], ["Al", "4j", 0.5, 0, 0.137]], "relaxed_in": "r²SCAN", "starting_structure": "a calculated one from the Alexandria database"}, "ground_state": {"method": "r²SCAN", "program": "dft", "energy_above_hull_meV_per_atom": 58, "magnetic_order": "antiferromagnetic"}, "notes_on_the_results": {"notes": ["The plasma frequency is 2.46 eV along a, 1.95 along b and 1.12 along c, with a root mean square of 1.93. On their own k-mesh, these sums have 0.61 states per eV and atom at the Fermi level.", "The resistivity times λ is 19.8 × 10⁻¹⁶ Ω m² along a, 30.8 along b and 75.5 along c, with a harmonic mean of 31.2."]}, "run_times": {"this_property": ["r²SCAN single point with band energies, 5 runs (16 atoms, 352 k-points, spin-polarised): from 20 s (bands at 70 k-points) to 47 s (bands at 320 k-points) on 16 vCPUs (AMD EPYC), summing to 2.9 min.", "BoltzTraP2, band interpolation and Boltzmann transport, 3 runs (16 atoms, 24 bands): from 6 s (70 irreducible k-points) to 7 s (406 irreducible k-points) on 4 vCPUs (AMD EPYC), summing to 20 s.", "Together these used 47 vCPU-minutes."]}}